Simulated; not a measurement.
{"formula": "Rb2PuTa3O12", "space_group": "R-3m", "property": "refractive index and optical absorption", "method": {"name": "r²SCAN by independent particles, moved to HSE06's gap, without excitons, local fields, phonons or spin–orbit coupling", "program": "dft", "known_error": "We have no test on magnets, and in our tests on 54 other crystals with direct gaps over 1.2 eV, it missed the refractive index measured below the gap by 3% on average."}, "notes": ["In a magnet one shift for all transitions is crude, and those within an ion's own shell, which colour many such crystals, are missing. With Pu, spin–orbit coupling could lower the edge by anything from almost nothing to about 1.2 eV, and no value from this spectrum is corrected for that. If p, d or f levels of Pu form a band edge, spin–orbit coupling mixes them, which can brighten a weak or forbidden transition, though not one that parity forbids. r²SCAN misplaces the f levels of Pu, so the transitions from or to them are unreliable.", "Spin–orbit coupling, which is left out, splits a partly filled f shell, and may change the gap and this spectrum markedly.", "The onsets share the error of HSE06's gap. We have no test on such magnets, and in our tests on four magnetic dioxides of actinides HSE06 missed the measured gap by 0.3 eV on average.", "The remaining notes are on the crystal's structure and ground state.", "A partly filled 5f shell has several states in r²SCAN, and a calculation can end in one that is up to 0.1 eV per atom above the lowest, with another gap and another ranking of the magnetic orders.", "r²SCAN puts the filled 5f levels of plutonium too high and the empty ones too low, so the real gap may be much wider than r²SCAN's, as it was by 1.5 to 2 eV in our tests of three dioxides.", "With spin–orbit coupling a gap in r²SCAN is usually too narrow, so it needn't be nearer the real one than the gap without.", "r²SCAN can choose the wrong magnetic order, or give one to a crystal that really has none."], "caution": "The crystal's structure or ground state is in some doubt; see the notes after the results.", "values": {"refractive_index_at_long_wavelengths": 2.14, "electronic_permittivity": 4.56, "refractive_index_at_589_nm": 2.28, "refractive_index_at_589_nm_by_polarisation": {"across c": 2.27, "along c": 2.3}, "birefringence_at_long_wavelengths": 0.008, "birefringence_at_589_nm": 0.033, "abbe_number": null, "onset_of_direct_absorption_at_1_per_μm_eV": 2.69, "onset_above_band_gap_eV": 0.25, "onset_of_direct_absorption_at_10_per_μm_eV": 3.14, "direct_absorption_at_589_nm_per_μm": 0, "efficiency_of_an_ideal_solar_cell_0.5_μm_thick_by_direct_absorption_percent": 7.9}, "structure": {"cell": {"a": 7.382, "c": 18.64}, "sites": [["Rb", "6c", 0, 0, 0.3916], ["Pu", "3a", 0, 0, 0], ["Ta", "9d", 0.5, 0, 0.5], ["O", "18h", 0.1255, 0.8745, 0.1855], ["O", "18h", 0.1277, 0.8723, 0.9386]], "relaxed_in": "r²SCAN", "starting_structure": "a calculated one from the Alexandria database"}, "ground_state": {"method": "r²SCAN", "program": "dft", "energy_above_hull_meV_per_atom": 34, "magnetic_order": "antiferromagnetic"}, "notes_on_the_results": {"notes": ["Every transition is moved up by 1.04 eV, which makes the least direct gap 2.54 eV, as in HSE06. The band gap in HSE06 is 2.44 eV, and without phonons nothing is absorbed between the two.", "The transition across r²SCAN's least direct gap is forbidden or nearly so: its Kane energy 2|p|²/m is under 0.01 eV. The first transition at that point whose mean Kane energy is 1 eV or more lies 1.73 eV higher.", "The polarisations' onsets lie close together: their spread, from where one reaches 1 per μm to where all do, is 0.01 eV.", "Up to 10 eV, the mean ε₂, smoothed by 0.1 eV, has peaks of 3.9 at 3.5 eV, 3.3 at 4.4 eV, 8.1 at 6.6 eV and 2.0 at 9.5 eV.", "The mean index rises by 0.1665 from 656 to 486 nm, for an Abbe number of 7.7, which doesn't count, since the crystal absorbs at or near those wavelengths.", "Sunlight (AM1.5G) offers 7.0 mA/cm² above the band gap of 2.44 eV, of which a film 500 nm thick on a mirror, with no reflection at its front, absorbs 4.1 by direct transitions. With only the radiative loss of a perfect absorber with that gap, a film's efficiency would be 7.9%.", "The remaining notes are on the crystal's structure and ground state.", "The ground state's moments on plutonium are the spins alone, without the orbital moments that spin–orbit coupling brings. The real moments on plutonium, and their order, may be quite different, or they may vanish.", "The spins lie 7.4 Å or more apart and hardly couple, so they would be paramagnetic at all but the lowest temperatures.", "The ground state's band edges weren't searched for again with spin–orbit coupling, so its gap with that may be too wide."]}, "run_times": {"this_property": ["HSE06 single point with band energies, 2 runs (36 atoms, 16 k-points, bands at 5 k-points, spin-polarised): 7.7 to 12 min each on 32 vCPUs (Intel Xeon).", "PBEsol+U single point, 2 runs (36 atoms, 4 k-points, spin-polarised): 27 to 36 s each on 4 vCPUs (Intel Xeon).", "PBEsol+U search for the lowest filling of the orbitals (36 atoms, 4 k-points, spin-polarised, light settings): 1.7 min on 4 vCPUs (Intel Xeon).", "r²SCAN single point with independent-particle optics, 2 runs (36 atoms, 64 k-points, spin-polarised): 36 s (1 k-point for the optics, 108 empty bands) and 29 min (173 empty bands, k·p interpolation between the k-points) on 16 vCPUs (Intel Xeon).", "Together these used 19 vCPU-hours."]}}